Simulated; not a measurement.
{"formula": "Na2Mn2CrS6", "space_group": "C2/m", "property": "magnetic ground state among collinear orders", "method": {"name": "r²SCAN", "program": "dft", "known_error": "On metals of V to Ni other than oxides and halides in our tests, it told rightly whether a magnet has a net moment or is an antiferromagnet in 82 of 96, made strong magnets' net moments 14% too large on average, and gave moments to 13 of 22 that have no magnetic order. Its competing phases and elements may have used any of our builds. Put on one zero, their energies agreed within 0.13 meV per atom in nine of ten, but about one magnetic run in fifty ended in another state."}, "notes": ["The moments are spins alone, and a site's is that within a sphere whose radius is about 0.4 of its atom's shortest bond.", "A label such as S1 counts that element's sites, in the structure's order.", "The polarisation is averaged over about 0.1 eV.", "Without a U, r²SCAN can turn an insulating sulfide or selenide with moments into a metal, as r²SCAN did GaV₄S₈ in our tests, though most such metals had no gap in HSE06 either.", "r²SCAN can give a metal moments that are too large, or that the real one lacks, and can choose the wrong order."], "caution": "Some of these results are doubtful; see the notes after them.", "values": {"magnetic_order": "ferromagnetic", "kind_of_order_is_decided_in_this_method": false, "net_moment_μB_per_formula_unit": 10.0, "magnetisation_T": 0.55, "site_moments_μB": {"Mn": 3.47, "Cr": 2.74, "S1": -0.09, "S2": -0.07}, "spin_polarisation_at_fermi_level_percent": 100, "whole_band_gap_of_the_insulating_spin_eV": 1.52, "list_of_orders": [{"order": "parallel spins", "energy_meV_per_magnetic_atom": 0}, {"order": "spins opposed in none of the Cr–Mn pairs at 3.47 Å, none of the Mn–Mn pairs at 3.49 Å, none at 3.52 Å and 2/3 at 6.94 Å", "energy_meV_per_magnetic_atom": 3.7}, {"order": "spins opposed in all of the Cr–Mn pairs at 3.47 Å, none of the Mn–Mn pairs at 3.49 Å, all at 3.52 Å and 2/3 at 6.94 Å", "energy_meV_per_magnetic_atom": 12.5}, {"order": "Cr opposed to Mn (spins opposed in all of the Cr–Mn pairs at 3.47 Å, none of the Mn–Mn pairs at 3.49 Å, none at 3.52 Å and none at 6.94 Å)", "energy_meV_per_magnetic_atom": 21}]}, "structure": {"cell": {"a": 6.125, "b": 10.438, "c": 6.988, "beta": 107.68}, "sites": [["Na", "4g", 0, 0.168, 0], ["Mn", "4h", 0, 0.3328, 0.5], ["Cr", "2c", 0, 0, 0.5], ["S", "4i", 0.2678, 0, 0.3069], ["S", "8j", 0.2269, 0.1684, 0.6988]], "relaxed_in": "r²SCAN", "starting_structure": "a calculated one from the Alexandria database"}, "ground_state": {"method": "r²SCAN", "program": "dft", "energy_above_hull_meV_per_atom": 18}, "notes_on_the_results": {"notes": ["By their coarse meshes of k-points, the list's energies can be several meV off.", "The magnetic order is undecided, since the lowest states are too close to rank with confidence. One of them has opposed spins and no net moment, and the values are for another.", "This is the lowest state found from 15 collinear starts. The list's distances and energies, per Mn or Cr atom, are from rougher runs with fewer k-points, on the structure relaxed from parallel spins. With the two compared states relaxed and with the full k-points, the best other state lies 3.2 meV per Mn or Cr atom higher. The list leaves out further states, from +12.6 up.", "It is a half-metal, with its gap in the minority spin."]}}